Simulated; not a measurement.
{"formula": "Ag4Zn5Sn", "space_group": "Immm", "property": "orbital make-up of the electronic states", "method": {"name": "r²SCAN, with Löwdin's projections of the states", "program": "our DFT code", "known_error": "In our tests on 61 crystals, our DFT code and VASP agreed within 0.05 eV on a centre and 1 point on a share nine times in ten, but another choice of orbitals often changes a share by 10 to 60% of itself, and typically moves a centre by 0.1 eV, or by 0.3 for an early metal's d and 0.7 for a metal's p."}, "notes": ["Our DFT code projects the states on free atoms' orbitals, made orthogonal by Löwdin's method, and our own script averages over energy, so counts and shares are approximate.", "A shell's centre is the mean energy of the middle 80% of its filled states, over all its element's atoms, and its marks are the means around their 10% and 90% points. Its count includes its share of the bonds, so a formally empty shell has one too.", "In our tests against measurement (in arXiv:1505.05245 and arXiv:2007.11150), r²SCAN put the d states of Zn and Cd 1.6 to 3.2 eV too high.", "Energies are from the Fermi level, and states are counted down to −12 eV, or −17 for Zn 3d, Sn 5s and Sn 5p. A shell may have gaps between its marks, so its centre is a mean and needn't be a level. Weight in a distant band can pull a mark far out, and the centre too.", "Densities of states are of both spins, and are converged to about 5%, except beside narrow peaks and in dips. Those at the Fermi level are averaged over about 0.1 eV, so beside a steep edge they take in its tail.", "These states are calculated without spin–orbit coupling, which would split Sn 5p.", "The remaining notes are on the crystal's structure and ground state.", "r²SCAN puts grey tin, the reference for Sn, about 0.1 eV per atom too far below white tin, the metal (against the real difference in Mehl et al., arXiv:2010.07168). So a metal's formation energy can be about 0.1 eV too high for each Sn atom, as our fit to measured intermetallics also finds, with a wide scatter. That changes its energy above the hull only where elemental Sn is a competing phase."], "caution": "Some of these results are doubtful; see the notes after them.", "structure": {"cell": {"a": 4.273, "b": 8.488, "c": 9.48}, "sites": [["Ag", "4g", 0, 0.2625, 0], ["Ag", "4i", 0, 0, 0.1895], ["Zn", "2b", 0, 0.5, 0.5], ["Zn", "8l", 0, 0.2885, 0.3131], ["Sn", "2c", 0.5, 0.5, 0]], "relaxed_in": "r²SCAN", "starting_structure": "a calculated one from the Alexandria database"}, "values": {"filled_shells": {"Ag 4d": {"electrons_per_atom": 9.9, "centre_eV": -5.22, "lower_mark_eV": -6.5, "upper_mark_eV": -4.2}, "Zn 3d": {"electrons_per_atom": 10.0, "centre_eV": -7.83, "lower_mark_eV": -8.4, "upper_mark_eV": -7.1}, "Sn 5s": {"electrons_per_atom": 1.8, "centre_eV": -7.2, "lower_mark_eV": -9.4, "upper_mark_eV": -2.3}, "Sn 5p": {"electrons_per_atom": 3.4, "centre_eV": -2.79, "lower_mark_eV": -6.7, "upper_mark_eV": -0.5}}, "states_at_the_fermi_level_per_eV_per_atom": 0.28, "mean_states_per_eV_per_atom_in_ranges_from_the_fermi_level": {"−1.5 to 0 eV": 0.3, "−0.3 to 0 eV": 0.27, "0 to 0.3 eV": 0.27, "0 to 1.5 eV": 0.24}, "shares_at_the_fermi_level_percent": {"Sn 5p": 25, "Ag 4d": 7, "Sn 5s": 2, "Zn 3d": 1, "the rest": 65}, "states_at_the_fermi_level_per_eV_per_atom_of_its_element": {"Ag 4d": 0.049, "Zn 3d": 0.006, "Sn 5s": 0.059, "Sn 5p": 0.69}}, "ground_state": {"method": "r²SCAN", "program": "our DFT code", "energy_above_hull_meV_per_atom": 79, "magnetic_order": "none"}, "notes_on_the_results": {"notes": ["Within 1.5 eV of the Fermi level the density of states, per eV and atom and averaged over about 0.1 eV, is highest (0.35) at −1.30 eV. Within 1.5 eV of the Fermi level it is lowest (0.22) at +1.20 eV.", "The rest of the states lies in shells that aren't named, such as most elements' outer s, or in no orbital, as between the atoms. At the Fermi level it is so large that the named shells are a poor description. Most metals' empty p shells aren't projected on, so their neighbours' counts and shares take in part of that weight."]}, "run_times": {"this_property": ["Our DFT code, r²SCAN single point with density of states (10 atoms, 9×9×9 k-mesh, 17×17×17 k-mesh for the density of states): 49 s on 16 vCPUs (AMD EPYC)."]}}